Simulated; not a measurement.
{"formula": "MgTi2Pd9", "space_group": "P4/mmm", "property": "electric field gradients and quadrupole couplings", "method": {"name": "r²SCAN", "program": "our DFT code", "known_error": "In our tests on 74 crystals, 83 quadrupole couplings of various elements lay typically 10% from the measured ones, and within 25% four times in five, though small ones can be far off."}, "notes": ["The gradients are for atoms at rest. Vzz is the tensor's principal value of largest size. A coupling is the size of eQVzz/h, for the isotope's tabulated quadrupole moment Q (Stone, IAEA, INDC(NDS)-0833, 2021). A site's number counts its element's sites in the structure's order."], "caution": "Some of these results are doubtful; see the notes after them.", "structure": {"cell": {"a": 3.911, "c": 11.701}, "sites": [["Mg", "1a", 0, 0, 0], ["Ti", "2g", 0, 0, 0.3286], ["Pd", "1c", 0.5, 0.5, 0], ["Pd", "2e", 0, 0.5, 0.5], ["Pd", "2h", 0.5, 0.5, 0.3369], ["Pd", "4i", 0, 0.5, 0.1733]], "relaxed_in": "r²SCAN", "starting_structure": "a calculated one from the Alexandria database"}, "values": {"sites": {"Mg": {"Vzz_1e21_V_per_m2": 0.25, "asymmetry": 0.0, "isotope": "25Mg", "quadrupole_coupling_size_MHz": 1.22, "highest_NQR_line_MHz": 0.367}, "Ti": {"Vzz_1e21_V_per_m2": -0.04}, "Pd1": {"Vzz_1e21_V_per_m2": -4.1, "asymmetry": 0.0, "isotope": "105Pd", "quadrupole_coupling_size_MHz": 65.5, "highest_NQR_line_MHz": 19.6}, "Pd2": {"Vzz_1e21_V_per_m2": -7.02, "asymmetry": 0.14, "isotope": "105Pd", "quadrupole_coupling_size_MHz": 112, "highest_NQR_line_MHz": 33.5}, "Pd3": {"Vzz_1e21_V_per_m2": -7.36, "asymmetry": 0.0, "isotope": "105Pd", "quadrupole_coupling_size_MHz": 118, "highest_NQR_line_MHz": 35.3}, "Pd4": {"Vzz_1e21_V_per_m2": -7.26, "asymmetry": 0.17, "isotope": "105Pd", "quadrupole_coupling_size_MHz": 116, "highest_NQR_line_MHz": 34.6}}}, "ground_state": {"method": "r²SCAN", "program": "our DFT code", "energy_above_hull_meV_per_atom": 0, "magnetic_order": "none"}, "notes_on_the_results": {"notes": ["At Ti, a coarser mesh of k-points changes the gradient by 105%.", "The gradient at Pd1, Pd2, Pd3 and Pd4 is what is left of large parts that cancel. In our repeats of gradients over 0.3 × 10²¹ V/m² that passed our other checks, our DFT code's and VASP's sizes differed by over a quarter at 3 of 36 sites of Pd and 12 of 55 of Pt.", "At Mg, Pd1, Pd2, Pd3 and Pd4, a coarser mesh of k-points may change the gradient by up to a quarter, or by 0.04 × 10²¹ V/m² where it is small.", "At Ti the asymmetry comes out as 0.00, with Vzz along c, and 49Ti's coupling and highest NQR line as 0.215 and 0.046 MHz. Only Vzz is given as a value, and it shows only that the gradient is near zero, since in a metal so small a one may be mostly the k-mesh's noise."]}, "run_times": {"this_property": ["Our DFT code, r²SCAN single point with electric field gradients (12 atoms, 1,024 k-points): 17 s on 16 vCPUs (AMD EPYC).", "Our DFT code, r²SCAN single point with electric field gradients (12 atoms, 486 k-points): 34 s on 4 vCPUs (Intel Xeon).", "Together these used 6.8 vCPU-minutes."]}}